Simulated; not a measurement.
{"conductor": "Rh (fcc)", "boundary": "Σ3 (22-1)/(001)[1-10] asymmetric tilt boundary", "disorientation_deg": 60.0, "series": ["The resistance of grain boundaries in Rh (fcc): the misorientation of the (111) twin, on other planes through [1-10]", "The resistance of the Σ3 (22-1)/(001)[1-10] asymmetric tilt boundary in cubic conductors"], "method": "Landauer transmission at zero bias between two semi-infinite perfect crystals, from plane-wave PAW DFT in our DFT code, in r²SCAN, PBEsol and LAK (the meta-GGA of Lebeda, Aschebrock and Kümmel), all on one structure. The junction's potential comes from a slab of 79 atoms, with about 15 Å or more of each crystal, k-points that span 38 Å or more, a Gaussian smearing of 0.1 eV and no search for lower electronic states. The program then solved that slab again with Fermi–Dirac occupations at 300 K, on k-points that it chose for an error of 1% in the resistance (250 inequivalent ones in r²SCAN, where the table of runs counts the first run's). Each crystal's potential comes from a bulk run of its own. The plane waves fade out smoothly around 450 eV in r²SCAN, 360 eV in PBEsol and 570 eV in LAK. The conductance per area, G, is averaged over the electrons' energies at 300 K, with the atoms at rest, and is summed over 519 inequivalent k-points in r²SCAN, which the program refined. With G₁ and G₂ the perfect crystals' ballistic conductances, the specific resistance is 1/G − (1/G₁ + 1/G₂)/2, a formula that takes the arriving electrons' directions to be randomised. 1 fΩ m² is 10⁻¹⁵ Ω m².", "structure_found_by": "The clean boundary is flat, ordered and at 0 K. 1,447 trials on interatomic potentials, ranked by the learned potential PET-MAD, proposed its forms. r²SCAN relaxed the best in a periodic bicrystal, whose boundaries are about 13 Å apart, and this is the lowest that ended soundly, or the simplest that ties with it. It was then set between two perfect crystals at r²SCAN's lattice, which were held at the offset of that bicrystal's grains, and r²SCAN relaxed the 20 Å between them again, in a slab with about 7 Å or more of each.", "tests": "On 15 ordered grain boundaries in 11 conductors, 25 Å of each crystal in the slab changed the resistance by at most 0.5%. Relaxing a region about 10 Å thicker around each of those boundaries changed its resistance by at most 2%. As a second code, SIESTA with TBtrans repeated 200 of our smaller ordered boundaries in PBEsol, on the same structures and by the same formula. Of those, 95 had a guest, and 183 were drawn at random. It gave no result on 2 more. Our DFT code's whole resistance differed from SIESTA's by a median 1.3%, and by at most 20%.", "lab_check": "This method missed its lab check. As a share of what measured polycrystals show for each boundary crossed, which is itself uncertain by up to twofold, the median resistance of clean coincidence boundaries was about 90% in Al, 20% in Cu and 20% in Ni. Against less certain measurements it was about 50% in Au and 80% in Mo. Aluminium's coherent twin resisted 9 times as much as in its one measurement, in each of two programs. Earlier studies by this method missed too, as real boundaries in bulk metals resisted more than the calculated ones.", "results": {"r²SCAN": {"specific_resistance_fOhm_m2": 0.334, "conductance_per_fOhm_m2": 1.306, "perfect_crystal's_ballistic_conductance_per_fOhm_m2": {"lower grain": 2.26, "upper grain": 2.38}, "percent_of_channels_reflected": {"lower grain": 42.1, "upper grain": 45.1}, "percent_that_must_reflect_for_want_of_a_channel_at_the_same_wavevector_of_this_cell": {"lower grain": 6.0, "upper grain": 11.0}, "program's_estimate_of_the_k_sum's_error_in_the_conductance_percent": 0.7}, "PBEsol": {"specific_resistance_fOhm_m2": 0.34, "conductance_per_fOhm_m2": 1.292, "perfect_crystal's_ballistic_conductance_per_fOhm_m2": {"lower grain": 2.24, "upper grain": 2.36}, "percent_of_channels_reflected": {"lower grain": 42.4, "upper grain": 45.4}, "percent_that_must_reflect_for_want_of_a_channel_at_the_same_wavevector_of_this_cell": {"lower grain": 6.0, "upper grain": 11.0}, "program's_estimate_of_the_k_sum's_error_in_the_conductance_percent": 0.7}, "LAK": {"specific_resistance_fOhm_m2": 0.326, "conductance_per_fOhm_m2": 1.327, "perfect_crystal's_ballistic_conductance_per_fOhm_m2": {"lower grain": 2.28, "upper grain": 2.4}, "percent_of_channels_reflected": {"lower grain": 41.7, "upper grain": 44.8}, "percent_that_must_reflect_for_want_of_a_channel_at_the_same_wavevector_of_this_cell": {"lower grain": 5.0, "upper grain": 10.0}, "program's_estimate_of_the_k_sum's_error_in_the_conductance_percent": 0.7}}, "range_across_methods_as_percent_of_their_mean": 4.2, "resistivity_that_one_such_boundary_across_a_line_every_10_nm_would_add_uOhm_cm": {"r²SCAN": 3.34, "PBEsol": 3.4, "LAK": 3.26}, "copper_calculated_likewise": {"boundary": "Σ3 (22-1)/(001)[1-10] asymmetric tilt boundary", "specific_resistance_fOhm_m2": {"r²SCAN": 0.126, "PBEsol": 0.126, "LAK": 0.128}, "this_boundary's_over_that": {"r²SCAN": 2.7, "PBEsol": 2.7, "LAK": 2.5}}, "the_boundary": {"about": "In r²SCAN, for the clean boundary in the periodic bicrystal. A bond joins atoms within 3.24 Å. An atom is disturbed if its neighbours lie, as a root mean square, over a tenth of the shortest bond from their places in either grain.", "lattice_constants_A": [3.801, 3.801, 3.801], "energy_J_m2": 1.166, "excess_volume_A3_per_A2": 0.22, "repeat's_area_A2": 21.7, "the_boundary's_plane_is": "no mirror or glide plane", "disturbed_atoms_per_nm2": 32.3, "net_bonds_missing_per_nm2": 18.5, "shortest_distances_A": {"bicrystal": {"Rh–Rh": 2.57}, "bulk": {"Rh–Rh": 2.69}}}, "its_electrons": {"method": "r²SCAN", "percent_reflected_at_0.15_eV_below_the_Fermi_level_at_it_and_0.15_eV_above": [43, 44, 44], "least_and_most_Bader_charge_e": {"between_the_crystals": {"Rh": [-0.04, 0.03]}, "in_the_lower_crystal": {"Rh": 0.0}}}, "structure": {"repeat_in_the_plane_A": [[2.6874, 0.0, 0.0], [0.0, 8.0623, 0.0]], "lower_crystal": {"fills_the_heights_below_A": 2.5, "vectors_A": [[-2.6874, 0.0, 0.0], [0.0, -8.0623, 0.0], [1.3437, -2.2395, 0.6334]], "atoms_A": [["Rh", 1.344, 8.062, 5.984]]}, "atoms_between_A": [["Rh", 0.0, 3.136, 2.811], ["Rh", 1.344, 0.901, 3.468], ["Rh", 0.0, 6.719, 4.076], ["Rh", 1.344, 4.476, 4.706], ["Rh", 0.0, 2.25, 5.366], ["Rh", 1.344, -0.01, 5.984], ["Rh", 0.0, 5.81, 6.598], ["Rh", 1.344, 3.606, 7.269], ["Rh", 0.0, 1.332, 7.879], ["Rh", 1.344, 7.131, 8.498], ["Rh", 0.0, 4.963, 9.2], ["Rh", 1.344, 2.683, 9.745], ["Rh", 0.0, 0.357, 10.366], ["Rh", 1.344, 6.305, 11.306], ["Rh", 0.0, 4.018, 11.648], ["Rh", 1.344, 1.721, 12.134], ["Rh", 0.0, 5.633, 13.7], ["Rh", 0.0, 0.171, 13.742], ["Rh", 0.0, 2.951, 13.994], ["Rh", 1.344, 6.944, 15.67], ["Rh", 1.344, 1.528, 15.714], ["Rh", 1.344, 4.339, 15.721], ["Rh", 0.0, 2.917, 17.58], ["Rh", 0.0, 0.213, 17.606], ["Rh", 0.0, 5.621, 17.63], ["Rh", 1.344, 4.255, 19.503], ["Rh", 1.344, 6.947, 19.529], ["Rh", 1.344, 1.569, 19.498], ["Rh", 0.0, 2.91, 21.399], ["Rh", 0.0, 5.594, 21.412], ["Rh", 0.0, 0.229, 21.407]], "upper_crystal": {"fills_the_heights_above_A": 22.353, "vectors_A": [[2.6874, 0.0, 0.0], [0.0, 2.6874, 0.0], [-1.3437, -1.3437, 1.9003]], "atoms_A": [["Rh", 0.0, 5.594, 17.602]]}}, "run_times": ["r²SCAN relaxation between two leads, in our DFT code (54 atoms): 13 s on one H200.", "r²SCAN transmission in our DFT code (79 atoms): 187 s on one H200.", "PBEsol transmission in our DFT code (79 atoms): 123 s on one H200.", "LAK transmission in our DFT code (79 atoms): 210 s on one H200."]}